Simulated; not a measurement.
{"formula": "La3AgSnS7", "space_group": "P6_3", "property": "Seebeck coefficient against doping and temperature", "of": {"carriers": "holes"}, "method": {"name": "Boltzmann equation at a constant relaxation time, on HSE06's bands with spin–orbit coupling, as our own script fitted them to its levels and r²SCAN's", "program": "The DFT code and BoltzTraP2 26.3.1", "known_error": "In our only tests with gaps over 1 eV in r²SCAN, on three oxides and TiCoSb, whose gaps reach 2.2 eV, it fell short of all 14 measured coefficients, typically by a third. Our checks add no k-points between the lines that a note describes, so a value can occasionally be off by several times what they show, above all where many bands cross near an edge, as in a supercell."}, "notes": ["Each mass is that of one parabolic band with as many holes and the same conductivity or Seebeck coefficient.", "The values without an axis are for grains of all orientations side by side.", "While one sign of carrier conducts, the coefficient depends on how the relaxation time changes with energy, and not on its length. The second set of values has scattering in proportion to the density of states, which in doped crystals missed measurements by more, nearly always falling short, and sometimes had the wrong sign.", "The highest power factor is sought among the dopings of 10¹⁷ to 10²¹ per cm³ that give the coefficient the carriers' own sign, and leave the Fermi level within 0.5 eV of the gap.", "Doping only moves the Fermi level in the static crystal's bands, which is crude at 10²¹ per cm³. Phonon drag and polarons are left out, and whether the crystal can be so doped or so heated isn't calculated.", "The remaining notes are on the crystal's structure and ground state.", "r²SCAN puts Cu's and Ag's filled d levels too high, so such a compound's gap is typically 0.6 to 1.1 eV too narrow, and can close."], "values": {"net_doping_per_cm3": [1e+18, 1e+19, 1e+20, 1e+21], "seebeck_coefficient_microvolt_per_K": {"300 K": [546, 351, 179, 58], "600 K": [661, 463, 271, 103], "900 K": [714, 516, 320, 134]}, "seebeck_coefficient_with_scattering_by_density_of_states_microvolt_per_K": {"300 K": [459, 263, 88, 10], "600 K": [570, 373, 183, 40], "900 K": [637, 439, 244, 72]}, "seebeck_coefficient_by_axis_microvolt_per_K": {"a": {"300 K": [544, 348, 175, 47], "600 K": [650, 453, 260, 87], "900 K": [700, 502, 305, 117]}, "c": {"300 K": [564, 369, 201, 98], "600 K": [708, 510, 319, 152], "900 K": [764, 566, 370, 180]}}, "conductivity_over_relaxation_time_1e18_per_ohm_m_s": {"300 K": [0.024, 0.24, 2.1, 14], "600 K": [0.017, 0.17, 1.6, 11], "900 K": [0.012, 0.12, 1.2, 9.2]}, "conductivity_over_relaxation_time_by_axis_1e18_per_ohm_m_s": {"a": {"300 K": [0.031, 0.31, 2.8, 16], "600 K": [0.021, 0.2, 1.9, 13], "900 K": [0.014, 0.14, 1.3, 9.9]}, "c": {"300 K": [0.0099, 0.099, 0.93, 8.6], "600 K": [0.0089, 0.089, 0.88, 8.5], "900 K": [0.0082, 0.082, 0.81, 7.7]}}, "fermi_level_below_the_valence_band_top_eV": {"300 K": [-0.1, -0.04, 0.04, 0.16], "600 K": [-0.27, -0.15, -0.02, 0.14], "900 K": [-0.47, -0.29, -0.11, 0.1]}, "conductivity_mass_in_electron_masses": {"300 K": [1.2, 1.2, 1.3, 2.1], "600 K": [1.7, 1.7, 1.8, 2.5], "900 K": [2.3, 2.3, 2.4, 3.1]}, "seebeck_mass_in_electron_masses": {"300 K": [1.5, 1.5, 1.7, 2.0], "600 K": [1.8, 1.8, 1.9, 1.9], "900 K": [1.8, 1.8, 1.8, 1.7]}, "highest_power_factor_over_relaxation_time_1e10_W_per_m_K2_s": {"300 K": 7.5, "600 K": 15, "900 K": 18}, "doping_at_that_power_factor_per_cm3": {"300 K": 2e+20, "600 K": 4e+20, "900 K": 5e+20}, "seebeck_coefficient_at_that_power_factor_microvolt_per_K": {"300 K": 131, "600 K": 168, "900 K": 182}, "gap_of_these_bands_eV": 2.94}, "structure": {"cell": {"a": 10.486, "c": 6.049}, "sites": [["Ag", "2a", 0, 0, 0], ["La", "6c", 0.1311, 0.359, 0.0654], ["Sn", "2b", "1/3", "2/3", 0.6435], ["S", "2b", "1/3", "2/3", 0.2541], ["S", "6c", 0.0953, 0.5788, 0.8108], ["S", "6c", 0.1003, 0.2664, 0.5392]], "relaxed_in": "r²SCAN", "starting_structure": "a calculated one from the Materials Project"}, "ground_state": {"method": "r²SCAN", "program": "dft", "energy_above_hull_meV_per_atom": 0, "magnetic_order": "none"}, "notes_on_the_results": {"notes": ["The bands are r²SCAN's, corrected by a fit to HSE06's own levels at 34 k-points. Near the edges the fit misses a point that is left out of it by about 7 meV, on average.", "The bands have a gap of 2.94 eV, against a gap of 2.38 eV in r²SCAN with spin–orbit coupling. HSE06 places f bands only roughly, so these results would be unreliable if the narrow f bands of La lay near a band edge, which this calculation doesn't tell.", "Within 0.3 eV of their top, the valence bands have maxima at a point near k = (0, 0, 0.17) (2 valleys, in one spin–orbit branch), at a point near k = (0, 0, 0.2) (2 valleys, in one spin–orbit branch, 0.05 eV lower), at Γ (one valley, 0.08 eV lower), at A (one valley, in one spin–orbit branch, 0.16 eV lower) and further off at other points. Here k is in the reciprocal axes of the conventional cell. Valleys with a barrier of under 15 meV between them count as one. Where the coupling parts the spins, a valley that is named for a point may lie beside it. Where two bands cross, the interpolation can make the crossing look like a valley.", "The sums count the calculated bands' states within 1.2 eV of the band edges, with BoltzTraP2's limit on the Fermi function's argument (fd._FD_XMAX) set to 60. For the second set, our script finds the mean squared velocity at each energy in bins of 0.005 meV, on up to eight randomly shifted k-meshes.", "BoltzTraP2 interpolated the bands from 379 k-points that symmetry leaves distinct, and misses further points near the edges by about 3 meV. The crystal's lattice planes lie up to 9.1 Å apart, so each k-point near a band edge was put on a line of 16 across the zone, at right angles to those planes. As a check, the sums were repeated with lines of half as many, with other random shifts. That changes the given tables of Seebeck coefficients and conductivities by 3% or less, with a coefficient's size taken as at least 86 μV/K and at most 500."]}, "run_times": {"this_property": ["r²SCAN+SOC single point with band energies, 7 runs (24 atoms, 36 k-points): from 33 s (bands at 4 k-points) to 2.0 min (bands at 42 k-points) on 16 vCPUs (AMD EPYC), summing to 10 min.", "Gaussian-process model of a hybrid's correction to the bands, 3 runs: 2 s each on 4 vCPUs (AMD EPYC), summing to 6 s.", "HSE06+SOC single point with band energies, 5 runs (24 atoms, 12 k-points, bands at 6 k-points, light settings): 6.3 to 7.7 min each on 32 vCPUs (AMD EPYC), summing to 36 min.", "r²SCAN+SOC single point with band energies, 4 runs (24 atoms, 36 k-points, bands at 64 k-points): 2.9 to 8.2 min each on 16 vCPUs (Intel Xeon), summing to 23 min.", "BoltzTraP2, band interpolation and Boltzmann transport, 2 runs (24 atoms): 34 s (60 bands, 216 irreducible k-points) and 38 s (62 bands, 379 irreducible k-points) on 4 vCPUs (Intel Xeon).", "BoltzTraP2, band interpolation and search for valleys (24 atoms, 62 bands, 129 irreducible k-points): 2 s on 4 vCPUs (Intel Xeon).", "Together these used 28 vCPU-hours."]}}